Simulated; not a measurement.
{"formula": "Zr3TaFe8", "space_group": "R3m", "property": "magnetic ground state among collinear orders", "method": {"name": "r²SCAN", "program": "dft", "known_error": "On metals of V to Ni other than oxides and halides in our tests, it told rightly whether a magnet has a net moment or is an antiferromagnet in 82 of 96, made strong magnets' net moments 14% too large on average, and gave moments to 13 of 22 that have no magnetic order. Its competing phases and elements may have used any of our builds. Put on one zero, their energies agreed within 0.13 meV per atom in nine of ten, but about one magnetic run in fifty ended in another state."}, "notes": ["The moments are spins alone, and a site's is that within a sphere whose radius is about 0.4 of its atom's shortest bond.", "A label such as Zr1 counts that element's sites, in the structure's order.", "The values with spin–orbit coupling rest on a further run, with no atom moved and the spins started along c. All the others leave it out.", "The polarisation is averaged over about 0.1 eV.", "Moments that are too large can reverse the polarisation's sign, as they do in iron.", "r²SCAN puts the magnetic metals Cr, Fe and Co too low in energy beside many of their compounds, so one that has been made can seem unstable, most of all where that element is among its competing phases.", "In our tests r²SCAN made most magnetic metals' net moments too large, a few by over half. A weak moment can be several times too large, and even a large one may not be real.", "The magnetic orders were compared without spin–orbit coupling, which is strong on Ta, and can change which is lowest."], "caution": "Some of these results are doubtful; see the notes after them.", "structure": {"cell": {"a": 4.974, "c": 24.385}, "sites": [["Zr", "3a", 0, 0, 0], ["Zr", "3a", 0, 0, 0.1258], ["Zr", "3a", 0, 0, 0.502], ["Ta", "3a", 0, 0, 0.6261], ["Fe", "3a", 0, 0, 0.3132], ["Fe", "3a", 0, 0, 0.8135], ["Fe", "9b", 0.1672, 0.8328, 0.3956], ["Fe", "9b", 0.1665, 0.8335, 0.8979]], "relaxed_in": "r²SCAN", "starting_structure": "a calculated one from the Materials Project"}, "values": {"magnetic_order": "ferrimagnetic", "kind_of_order_is_decided_in_this_method": true, "net_moment_μB_per_formula_unit": 14.62, "magnetisation_T": 0.98, "site_moments_μB": {"Zr1": -0.57, "Zr2": -0.69, "Zr3": -0.63, "Ta": -0.73, "Fe1": 2.47, "Fe2": 2.49, "Fe3": 2.48, "Fe4": 2.48}, "spin_polarisation_at_fermi_level_percent": 9, "with_spin_orbit": {"sizes_of_spin_moments_μB": {"Zr": {"from": 0.56, "to": 0.68}, "Ta": 0.71, "Fe": 2.47}, "net_spin_moment_μB_per_formula_unit": 14.67}, "without_it_on_the_same_k_points": {"sizes_of_spin_moments_μB": {"Zr": {"from": 0.56, "to": 0.69}, "Ta": 0.72, "Fe": 2.48}, "net_spin_moment_μB_per_formula_unit": 14.68}, "list_of_orders": [{"order": "parallel spins on Fe1, Fe2, Fe3 and Fe4 with Zr1, Zr2, Zr3 and Ta opposed", "energy_meV_per_magnetic_atom": 0}, {"order": "spins opposed in all of the Fe1–Fe4 pairs at 2.46 Å, none of the Fe1–Fe3 pairs at 2.47 Å, none of the Fe2–Fe3 pairs at 2.51 Å and none of the Fe2–Fe4 pairs at 2.51 Å", "energy_meV_per_magnetic_atom": 45}, {"order": "spins opposed in none of the Fe1–Fe4 pairs at 2.46 Å, all of the Fe1–Fe3 pairs at 2.47 Å, none of the Fe2–Fe3 pairs at 2.51 Å and none of the Fe2–Fe4 pairs at 2.51 Å", "energy_meV_per_magnetic_atom": 47}]}, "ground_state": {"method": "r²SCAN", "program": "dft", "energy_above_hull_meV_per_atom": 16}, "notes_on_the_results": {"notes": ["By their coarse meshes of k-points, the list's energies can be several meV off.", "This is the lowest state found from 21 collinear starts. The list's distances and energies, per Fe, are from rougher runs with fewer k-points, on the structure relaxed from parallel spins. With the two compared states relaxed and with the full k-points, the best other state of short period whose large spins aren't parallel (spins opposed in all of the Fe1–Fe4 pairs at 2.46 Å, none of Fe1–Fe3 at 2.47 Å, none of Fe2–Fe3 at 2.51 Å and all of Fe2–Fe4 at 2.51 Å) lies 91 meV per Fe higher. An order that turns over less often, as with two layers up and two down, or unevenly, as with one spin in four, lies closer to parallel spins, at +43 meV per Fe with the full k-points, but isn't counted as the best other state. At least one more order whose period is longer than the shortest in its direction lies closer too, and isn't counted either. The list leaves out further states, from +59 up."]}}